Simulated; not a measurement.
{"formula": "CaIrGe2", "space_group": "Cmcm", "property": "optical response and colour of a metal", "method": {"name": "r²SCAN", "program": "dft", "known_error": "In our tests on 21 metals, its reflectance near 633 nm missed the measured one by 4 percentage points in the median, but by 19 to 28 in copper, TiN and AuAl₂, and in an earlier test by 38 in VN."}, "notes": ["The spectrum is that of independent particles, without local fields or spin–orbit coupling. The free electrons' damping isn't calculated, but taken as 0.1 eV. The transitions between bands are smeared by 0.1 eV, and their lifetimes, which would smooth peaks and dips, are left out.", "A reflectance is a flat surface's at normal incidence, and the colour is that of its mirror reflection in daylight. They and ε are means over polarisations. The film is free-standing and has that mean ε, and the sunlight is AM1.5G. The sphere is far smaller than the wavelength, and a value for a range is a mean over photon energy. The dip is the lowest clear local minimum from 390 to 750 nm, and its place is only rough.", "The lowest plasmon is taken as the first energy at which ε₁ rises through zero with an ε₂ under 2, or under 5 if that zero is sharp. The strongest peak of energy loss can lie far higher. Over 8 eV ε₁ often grazes zero, so the plasmon can be many eV wide, and another zero could have counted. Its energy hasn't been tested against measurement."], "structure": {"cell": {"a": 4.397, "b": 17.584, "c": 4.138}, "sites": [["Ca", "4c", 0, 0.1073, 0.25], ["Ir", "4c", 0, 0.3221, 0.25], ["Ge", "4c", 0, 0.4588, 0.25], ["Ge", "4c", 0, 0.7537, 0.25]], "relaxed_in": "r²SCAN", "starting_structure": "a calculated one from the Open Quantum Materials Database"}, "values": {"unscreened_plasma_energy_of_free_electrons_eV": 4.9, "least_unscreened_plasma_energy_over_polarisations_eV": 3.5, "polarisation_of_plasmon_and_onset": "along c", "lowest_plasmon_eV": 16.36, "interband_onset_eV": null, "reflectance_percent": {"450 nm": 40, "550 nm": 47, "633 nm": 52, "650 nm": 54}, "permittivity_at_633_nm": {"ε1": -4.0, "ε2": 12}, "dip_in_reflectance": {"wavelength_nm": 410, "reflectance_percent": 35}, "interband_ε2": {"0.5 eV": 44, "0.75 eV": 28, "1 eV": 27, "1.25 eV": 24, "1.5 eV": 17, "2 eV": 11, "3 eV": 7.8, "5 eV": 6.3}, "plasmonic_quality_−ε1/ε2_at_633_nm": 0.34, "colour_CIELAB": {"L*": 74, "a*": 0, "b*": 7, "C*": 7}, "sunlight_absorbed_by_an_opaque_piece_percent": 42, "daylight_through_a_10_nm_film_percent": 37, "width_of_hyperbolic_range_eV": 0.0, "absorption_of_a_small_sphere_in_water_um2_per_um3": {"400 to 700 nm": 24, "700 to 1350 nm": 7.4}, "mean_interband_ε2_from_800_to_2500_nm": 27}, "ground_state": {"method": "r²SCAN", "program": "dft", "energy_above_hull_meV_per_atom": 23, "magnetic_order": "none"}, "notes_on_the_results": {"notes": ["The free electrons' plasma energy is 4.90 eV (5.0 along a, 3.5 along b and 5.9 along c). The plasmon is given for light polarised along c, where the crystal conducts best. That polarisation's ε₁ first rises through zero at 3.05 eV, but with an ε₂ of 8.4 that is too damped to count as a plasmon. The lowest zero that is sharp, or has little loss, is the plasmon at 16.36 eV.", "Up to 8 eV, the mean ε₂ of the transitions between bands has a local peak of 9.3 at 3.8 eV. For light polarised along c, the ε₂ of the transitions between bands is already over 1 at 0.3 eV, the lowest energy that is looked at, so no onset is given. A clear window, in which it stays under 1 just above the plasmon, is looked for only where the plasmon lies under 5 eV.", "At 633 nm, by axis, ε is −1.9 + 6.9i along a, −6.2 + 14i along b and −3.8 + 13i along c. Depending on the polarisation, it reflects 43% along a, 59% along b and 54% along c, a contrast of 16 points.", "The absorption of a small sphere of it in water has no strong, clear peak between 0.5 and 5 eV, but rises to 62 μm² per μm³ by 5 eV. The sphere's plasmon needs ε₁ near −3.5 and a small ε₂.", "From 3.68 eV to 6.74 eV, ε₁ is negative for one polarisation and positive for another, and that is the widest of several such stretches. But to count as hyperbolic it has to be larger in size than ε₂ in both, and no such range is 0.05 eV wide. Within that stretch it comes nearest at 4.44 eV, where ε is 2.9 + 7.4i along a, −2.7 + 8.0i along b and −1.5 + 7.4i along c."]}, "run_times": {"this_property": ["r²SCAN single point with independent-particle optics (8 atoms, 384 k-points, 192-point k-mesh for the optics, 125 bands, k·p interpolation between the k-points): 95 s on 4 vCPUs (AMD EPYC)."]}}